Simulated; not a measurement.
{"material": "amorphous SiO₂/largely crystalline HfO₂ with an oxide layer of 50% Al and 50% Ce, at 10.9×10¹⁴ cations/cm²", "family": "thinner and thicker dipole layers between amorphous silica and largely crystalline hafnia", "design": {"dopant": "Al", "codopant": "Ce", "share": 50, "cations": 12}, "added_cations_1e14_per_cm2": {"Al": 5.44, "Ce": 5.44}, "method": "Learned potentials made this structure. NEP89 quenched the two films, and PET-MAD relaxed them, and then, with every mass set to 25 u, melted the middle of the stack at 5000 K, held it at 3200 K for 4.5 ps, cooled it to 1400 K in 9 ps and then to 100 K, and relaxed it. r²SCAN at 500 eV (PAW, Γ point, dipole correction) then relaxed it for up to 12 steps, towards 0.12 eV/Å. Atoms tagged 0 stayed where the potentials put them, and those tagged 2 moved as one body. The undoped stacks' and crystalline oxides' values were calculated beforehand in the DFT code, with the same PAW files. A threshold shift is the vacuum step of a blank, which is the same stack with a layer of HfO₂, less this stack's. The blank's layer has as many cations as this one. What HSE06 adds to the blank is taken from a blank with eight. No cell was tested for whether bonds still join the silica to the hafnia.", "check_against_measurements": "At this dose the method failed its check. With La, Al and Y, mean shifts from the blank were 0.37 V off, where predicting no shift gives 0.29, though the three came out in the measured order. From the stack with no layer, which wasn't the check's zero, they were 0.20 V off. The measured values were interpolated or scaled from other doses, and the other elements and quantities are unchecked at this one. Measured with Al alone, in other stacks: +40 mV for each 10¹⁴/cm² (Suarez-Segovia et al., IEEE Electron Device Letters), and +0.12 V for 0.56 nm of its oxide (Zheng et al., IEEE Transactions on Electron Devices, 2022). No measured shift was compared for Ce.", "limits": "There is no silicon channel, gate metal or fixed charge, and the layer was put at the interface by hand. The potentials have no explicit long-range electrostatics. PET-MAD's energies favour large dipoles more than r²SCAN's do, so it probably exaggerates differences between layers. The slab's free faces can set its gap. The melt's height is fixed by an assumed volume for each oxide, which the added thickness mostly repeats.", "note": "This is one small glass. Its step scatters from glass to glass by 0.6 to 1.2 V, depending on the layer, so only the mean of many is a prediction. A state's shares are as the DFT code divides it among the atoms, and another division would give other shares.", "zero_of_the_shifts": "The blank only adds HfO₂ to HfO₂, which should shift nothing, yet its vacuum step lies 0.41 ± 0.05 V from that of the stack with no layer, for an unknown cause. So the zero of these shifts is unsure by about that much, and those from the blank were mostly more negative than the measured ones.", "threshold_shift_of_all_cells_V": {"mean": -0.475, "standard_error": 0.065, "cells": 122, "mean_from_the_stack_with_no_layer": -0.058}, "r2SCAN": {"vacuum_step_hafnia_less_silica_eV": -1.328, "slab_gap_eV": 1.352, "highest_filled_state_shares": {"Si": 0.0, "O": 0.9, "Hf": 0.02, "Al": 0.0, "Ce": 0.08}, "lowest_empty_state_shares": {"Si": 0.0, "O": 0.03, "Hf": 0.0, "Al": 0.0, "Ce": 0.96}, "threshold_shift_V": -0.516, "largest_force_left_eV_per_angstrom": 0.087, "dopants": {"Al": {"effective_coordination_number": 4.01, "oxygen_bond_angstrom": 1.776, "share_of_its_oxygens_on_Si": 0.62, "share_of_its_oxygens_on_Hf": 0.14}, "Ce": {"effective_coordination_number": 4.87, "oxygen_bond_angstrom": 2.217, "share_of_its_oxygens_on_Si": 0.43, "share_of_its_oxygens_on_Hf": 0.39}}, "Si_O_Si_bridges": 37, "oxygens_on_one_Si": 22, "O_O_bonds": 0}, "structure_from_the_learned_potentials": {"cell_angstrom": [10.5, 10.5, 31.0], "elements": "Si O O O O Si O Si O O O O O O O O Si O O O O Si Si O Si Si Si Si O O O O O O O O O Si O O O Si Si O O O Si O Si Si Si Si O O Si O O O O O O O Si Si O O Si Si O Si O O Hf O O O Hf O O Hf O Hf Hf Hf O O O Hf Hf Hf O O O O O O O O O O O Hf O Hf Hf O O O Hf Hf O Hf O Hf O O O O O Hf Hf O O O O O Hf O O O O Hf Hf O Hf O O O O O O O Hf Hf O O Al Al O Al O Al O O O Al Ce Al O O Ce O O Ce Ce O O Ce O O Ce O O O O O O", "tags": "111110011001101000000000011101110111111111001001100110110110101100000001212111111121211212121212122122221121111111212222212221112212211122221222111111111111111111111111111111111", "positions_angstrom": [[2.528, 9.546, 11.039], [8.132, 6.912, 14.145], [7.155, 0.203, 12.214], [2.226, 8.054, 10.604], [3.937, 10.305, 10.683], [8.188, 0.898, 7.124], [1.486, 5.811, 5.475], [7.72, 4.615, 10.861], [1.04, 6.5, 12.482], [5.612, 6.841, 7.471], [10.018, 4.666, 8.734], [7.904, 3.909, 14.308], [4.048, 5.004, 16.946], [2.063, 1.444, 8.095], [8.716, 9.137, 10.691], [3.98, 1.221, 6.146], [5.26, 0.381, 6.717], [0.76, 6.857, 7.79], [5.217, 0.581, 8.318], [10.128, 4.132, 6.228], [8.543, 2.496, 7.45], [6.962, 6.324, 8.27], [1.515, 7.2, 6.384], [6.756, 0.891, 6.312], [4.861, 9.972, 9.426], [2.11, 6.571, 11.275], [9.756, 2.337, 10.903], [3.573, 8.632, 15.464], [9.312, 0.175, 6.15], [3.868, 10.124, 14.716], [6.573, 4.062, 11.896], [2.239, 2.967, 18.104], [3.102, 7.544, 6.598], [2.478, 9.629, 12.637], [0.578, 3.858, 14.545], [2.528, 0.25, 17.345], [6.247, 9.403, 10.002], [5.773, 7.928, 17.508], [1.426, 10.485, 10.377], [10.477, 1.844, 9.518], [6.892, 5.444, 9.684], [2.255, 1.79, 16.982], [1.259, 4.335, 6.188], [4.125, 8.691, 8.733], [1.617, 5.628, 10.049], [7.865, 5.227, 7.404], [2.407, 1.551, 6.465], [9.528, 0.921, 11.682], [8.369, 8.492, 14.422], [0.943, 5.465, 8.611], [9.067, 4.085, 7.483], [7.727, 9.152, 9.415], [6.851, 1.231, 15.389], [0.387, 9.993, 8.014], [8.646, 10.131, 11.968], [3.578, 6.228, 11.838], [1.448, 0.438, 5.769], [8.458, 3.198, 10.413], [8.777, 5.479, 11.713], [7.754, 7.709, 8.703], [3.08, 2.446, 15.753], [8.077, 10.421, 8.469], [6.525, 4.187, 13.499], [2.786, 0.338, 13.641], [0.643, 8.482, 5.831], [5.111, 9.277, 6.392], [0.287, 9.986, 6.391], [4.492, 8.036, 7.276], [2.027, 2.975, 5.731], [0.948, 0.635, 9.015], [1.867, 4.512, 7.691], [6.55, 9.143, 18.235], [8.351, 9.738, 23.987], [8.68, 4.256, 19.854], [4.471, 9.731, 25.473], [5.874, 2.85, 21.697], [9.984, 0.971, 21.349], [3.394, 2.82, 21.814], [0.321, 6.405, 15.506], [10.326, 7.047, 17.417], [8.604, 1.116, 19.775], [4.507, 7.968, 21.42], [0.517, 0.977, 25.084], [1.932, 6.264, 20.058], [7.236, 0.989, 23.703], [8.172, 8.049, 20.145], [8.294, 2.787, 17.081], [5.768, 0.984, 25.097], [7.538, 6.104, 19.799], [3.108, 6.222, 23.992], [3.439, 9.732, 21.926], [1.662, 9.724, 25.511], [3.326, 6.191, 21.869], [4.471, 6.226, 25.474], [0.915, 4.418, 19.903], [1.663, 6.222, 25.511], [0.635, 1.71, 16.622], [6.916, 6.238, 25.525], [1.666, 2.723, 25.51], [0.617, 6.253, 21.667], [4.521, 4.482, 23.509], [0.519, 7.975, 25.088], [4.517, 0.979, 23.512], [0.518, 4.475, 25.087], [2.122, 2.718, 20.208], [3.274, 1.007, 19.954], [4.474, 2.734, 25.466], [6.113, 4.348, 19.492], [7.248, 2.709, 20.284], [9.836, 7.977, 21.336], [8.591, 6.095, 21.714], [4.659, 0.9, 21.364], [0.327, 9.141, 17.68], [10.04, 4.48, 21.454], [9.764, 0.989, 23.5], [6.07, 1.114, 19.856], [9.768, 7.983, 23.504], [4.521, 7.974, 23.515], [9.721, 9.738, 25.458], [5.768, 4.484, 25.099], [8.354, 6.238, 23.992], [5.86, 6.334, 21.283], [7.239, 7.986, 23.707], [6.917, 2.736, 25.519], [6.914, 9.736, 25.516], [5.602, 6.753, 18.682], [4.791, 4.598, 21.436], [8.587, 9.87, 21.821], [1.99, 0.974, 23.696], [9.722, 6.233, 25.466], [0.707, 1.3, 19.607], [8.352, 2.739, 23.988], [3.107, 9.725, 23.994], [0.549, 9.701, 21.184], [7.319, 9.905, 19.913], [0.394, 7.603, 19.612], [9.766, 4.486, 23.503], [1.994, 7.973, 23.702], [7.238, 4.491, 23.708], [1.99, 4.474, 23.697], [0.647, 2.681, 21.706], [9.724, 2.734, 25.46], [5.77, 7.982, 25.101], [3.106, 2.726, 23.989], [1.359, 0.935, 14.064], [4.342, 8.504, 16.885], [0.206, 2.32, 13.755], [6.3, 7.136, 14.653], [8.577, 2.698, 21.871], [3.763, 3.03, 14.261], [0.013, 4.726, 17.301], [4.03, 6.016, 13.463], [9.398, 1.522, 14.589], [0.054, 3.077, 12.12], [4.309, 7.487, 14.484], [8.146, 2.438, 15.384], [2.041, 4.932, 16.28], [4.796, 5.142, 18.479], [3.575, 4.749, 19.764], [8.63, 6.434, 18.193], [5.926, 0.584, 13.825], [3.672, 1.598, 13.162], [3.21, 4.673, 14.171], [1.842, 9.744, 19.315], [9.995, 3.021, 18.151], [5.817, 9.513, 21.178], [5.8, 5.662, 13.76], [0.34, 10.115, 15.809], [3.18, 7.945, 19.895], [9.14, 8.713, 15.814], [10.0, 5.485, 13.544], [6.759, 8.897, 14.338], [1.769, 6.403, 17.936], [6.479, 7.108, 16.342], [5.49, 3.074, 14.035], [1.981, 8.638, 15.436], [9.204, 9.317, 13.28]]}, "structure_after_r2SCAN": {"cell_angstrom": [10.5, 10.5, 31.0], "elements": "Si O O O O Si O Si O O O O O O O O Si O O O O Si Si O Si Si Si Si O O O O O O O O O Si O O O Si Si O O O Si O Si Si Si Si O O Si O O O O O O O Si Si O O Si Si O Si O O Hf O O O Hf O O Hf O Hf Hf Hf O O O Hf Hf Hf O O O O O O O O O O O Hf O Hf Hf O O O Hf Hf O Hf O Hf O O O O O Hf Hf O O O O O Hf O O O O Hf Hf O Hf O O O O O O O Hf Hf O O Al Al O Al O Al O O O Al Ce Al O O Ce O O Ce Ce O O Ce O O Ce O O O O O O", "tags": "111110011001101000000000011101110111111111001001100110110110101100000001212111111121211212121212122122221121111111212222212221112212211122221222111111111111111111111111111111111", "positions_angstrom": [[2.516, 9.619, 11.095], [7.795, 7.096, 14.238], [6.99, 0.309, 12.146], [2.19, 8.123, 10.699], [3.962, 10.303, 10.722], [8.188, 0.898, 7.124], [1.486, 5.811, 5.475], [7.573, 4.642, 10.892], [0.843, 6.609, 12.479], [5.612, 6.841, 7.471], [10.018, 4.666, 8.734], [7.59, 4.096, 14.315], [3.564, 5.267, 17.06], [2.063, 1.444, 8.095], [8.656, 9.168, 10.732], [3.98, 1.221, 6.146], [5.26, 0.381, 6.717], [0.76, 6.857, 7.79], [5.217, 0.581, 8.318], [10.128, 4.132, 6.228], [8.543, 2.496, 7.45], [6.962, 6.324, 8.27], [1.515, 7.2, 6.384], [6.756, 0.891, 6.312], [4.861, 9.972, 9.426], [1.966, 6.628, 11.318], [9.682, 2.368, 10.882], [3.212, 8.856, 15.485], [9.312, 0.175, 6.15], [3.601, 10.352, 14.81], [6.366, 4.171, 11.915], [1.68, 3.245, 18.211], [3.102, 7.544, 6.598], [2.387, 9.826, 12.678], [0.201, 4.049, 14.571], [2.016, 0.52, 17.484], [6.237, 9.384, 9.992], [5.303, 8.198, 17.569], [1.444, 10.546, 10.386], [10.426, 1.831, 9.516], [6.815, 5.45, 9.669], [1.758, 2.057, 17.097], [1.259, 4.335, 6.188], [4.125, 8.691, 8.733], [1.562, 5.686, 10.064], [7.865, 5.227, 7.404], [2.407, 1.551, 6.465], [9.402, 0.973, 11.683], [8.017, 8.687, 14.454], [0.943, 5.465, 8.611], [9.067, 4.085, 7.483], [7.72, 9.152, 9.413], [6.537, 1.368, 15.176], [0.387, 9.993, 8.014], [8.484, 10.212, 11.962], [3.396, 6.229, 11.931], [1.448, 0.438, 5.769], [8.353, 3.242, 10.456], [8.567, 5.553, 11.767], [7.754, 7.709, 8.703], [2.666, 2.665, 15.897], [8.077, 10.421, 8.469], [6.212, 4.373, 13.509], [2.488, 0.521, 13.74], [0.643, 8.482, 5.831], [5.111, 9.277, 6.392], [0.287, 9.986, 6.391], [4.492, 8.036, 7.276], [2.027, 2.975, 5.731], [0.948, 0.635, 9.015], [1.867, 4.512, 7.691], [6.008, 9.447, 18.31], [7.661, 10.045, 24.1], [8.07, 4.508, 19.937], [3.78, 10.038, 25.586], [5.213, 3.151, 21.82], [9.322, 1.261, 21.463], [2.72, 3.139, 21.923], [-0.019, 6.672, 15.584], [9.8, 7.272, 17.504], [7.964, 1.419, 19.878], [3.86, 8.268, 21.548], [-0.174, 1.284, 25.197], [1.306, 6.546, 20.188], [6.546, 1.296, 23.817], [7.535, 8.344, 20.27], [7.837, 2.899, 17.014], [5.078, 1.291, 25.211], [6.943, 6.394, 19.886], [2.418, 6.53, 24.106], [2.763, 10.036, 22.023], [0.971, 10.032, 25.625], [2.656, 6.492, 21.983], [3.78, 6.533, 25.588], [0.297, 4.711, 20.016], [0.973, 6.529, 25.625], [0.157, 1.983, 16.679], [6.226, 6.545, 25.639], [0.975, 3.03, 25.624], [-0.044, 6.547, 21.786], [3.83, 4.789, 23.623], [-0.172, 8.282, 25.202], [3.826, 1.286, 23.625], [-0.173, 4.782, 25.201], [1.475, 3.004, 20.322], [2.648, 1.306, 20.069], [3.783, 3.041, 25.58], [5.504, 4.639, 19.612], [6.603, 3.008, 20.417], [9.194, 8.262, 21.445], [7.933, 6.376, 21.807], [4.015, 1.193, 21.485], [-0.101, 9.348, 17.733], [9.39, 4.77, 21.562], [9.073, 1.296, 23.613], [5.432, 1.408, 19.993], [9.078, 8.29, 23.618], [3.83, 8.281, 23.628], [9.03, 10.045, 25.571], [5.077, 4.792, 25.213], [7.664, 6.545, 24.106], [5.191, 6.643, 21.37], [6.548, 8.293, 23.82], [6.226, 3.043, 25.633], [6.223, 10.043, 25.63], [5.102, 7.031, 18.741], [4.144, 4.905, 21.566], [7.908, 10.186, 21.927], [1.3, 1.282, 23.809], [9.032, 6.54, 25.579], [0.078, 1.575, 19.711], [7.662, 3.046, 24.102], [2.416, 10.032, 24.108], [-0.121, 9.989, 21.298], [6.685, 10.205, 20.03], [-0.218, 7.893, 19.721], [9.075, 4.793, 23.617], [1.304, 8.28, 23.816], [6.548, 4.798, 23.822], [1.3, 4.781, 23.811], [-0.019, 2.968, 21.799], [9.034, 3.041, 25.573], [5.079, 8.289, 25.215], [2.416, 3.033, 24.103], [1.037, 1.066, 14.135], [3.854, 8.703, 16.956], [-0.057, 2.495, 13.758], [5.957, 7.35, 14.699], [7.916, 2.999, 21.991], [3.433, 3.233, 14.429], [-0.574, 4.995, 17.349], [3.71, 6.163, 13.595], [9.099, 1.705, 14.547], [-0.018, 3.118, 12.083], [3.955, 7.691, 14.533], [7.815, 2.597, 15.306], [1.565, 5.167, 16.396], [4.219, 5.457, 18.619], [2.971, 5.08, 19.868], [8.092, 6.727, 18.326], [5.594, 0.747, 13.619], [3.313, 1.83, 13.284], [2.861, 4.872, 14.352], [1.247, 10.03, 19.465], [9.405, 3.282, 18.217], [5.153, 9.803, 21.265], [5.496, 5.845, 13.816], [-0.06, 10.355, 15.88], [2.562, 8.239, 19.998], [8.718, 8.94, 15.88], [9.723, 5.74, 13.606], [6.416, 9.091, 14.27], [1.203, 6.633, 18.07], [6.059, 7.432, 16.398], [5.145, 3.289, 14.051], [1.621, 8.949, 15.393], [8.944, 9.432, 13.334]]}, "run_times": ["melt and quench of 2 cells with the learned potential PET-MAD, 64 runs (177 atoms): 2,208 to 4,843 s each on 4 vCPUs (AMD EPYC, Intel Xeon).", "r²SCAN relaxation, 127 runs (177 atoms): 506 to 12,526 s each on 16 vCPUs (AMD EPYC, Intel Xeon).", "HSE06 single point, 4 runs (177 atoms): 598 to 713 s each on 16 vCPUs (AMD EPYC).", "r²SCAN relaxation, with no result as it passed its time limit: 21,604 s on 16 vCPUs (AMD EPYC)."]}